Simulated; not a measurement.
{"formula": "La2Mg4CoPd", "space_group": "Amm2", "property": "electric field gradients and quadrupole couplings", "method": {"name": "r²SCAN", "program": "our DFT code", "known_error": "In our tests on 74 crystals, none a known magnet or with a U, 83 quadrupole couplings lay typically 10% from the measured ones, but small ones can be far off, and in four salts with nearly degenerate d orbitals Fe's Mössbauer splittings were mostly 1.6 to 3 times too large."}, "notes": ["The gradients are for atoms at rest. Vzz is the tensor's principal value of largest size. A coupling is the size of eQVzz/h, for the isotope's tabulated quadrupole moment Q (Stone, IAEA, INDC(NDS)-0833, 2021). A site's number counts its element's sites in the structure's order.", "The gradient at Pd is what is left of large parts that cancel. In our repeats of gradients over 0.3 × 10²¹ V/m² that passed our other checks, our DFT code's and VASP's sizes differed by over a quarter at 3 of 36 sites of Pd and 12 of 55 of Pt.", "The gradients are those of the magnetic state, whose order, uneven filling of the orbitals or slight distortion can give a site a gradient or an asymmetry that the structure's symmetry forbids. Where it makes a site's atoms differ, the largest is given. An NQR line leaves out the hyperfine field of that order, which would split it.", "The remaining notes are on the crystal's structure and ground state.", "r²SCAN puts the magnetic metals Cr, Fe and Co too low in energy beside many of their compounds, so one that has been made can seem unstable, most of all where that element is among its competing phases.", "r²SCAN can give a metal moments that are too large, or that the real one lacks, and can choose the wrong order."], "caution": "Some of these results are doubtful; see the notes after them.", "structure": {"cell": {"a": 8.497, "b": 4.268, "c": 10.397}, "sites": [["La", "2a", 0, 0, 0], ["La", "2b", 0.5, 0, 0.1159], ["Mg", "4c", 0.1945, 0, 0.7135], ["Mg", "4c", 0.3041, 0, 0.4025], ["Co", "2a", 0, 0, 0.2841], ["Pd", "2b", 0.5, 0, 0.832]], "relaxed_in": "r²SCAN", "starting_structure": "a calculated one from the Open Quantum Materials Database"}, "values": {"sites": {"La1": {"Vzz_1e21_V_per_m2": -3.93, "asymmetry": 0.2, "isotope": "139La", "quadrupole_coupling_size_MHz": 19.6, "highest_NQR_line_MHz": 4.18}, "La2": {"Vzz_1e21_V_per_m2": 4.56, "asymmetry": 0.22, "isotope": "139La", "quadrupole_coupling_size_MHz": 22.7, "highest_NQR_line_MHz": 4.84}, "Mg1": {"Vzz_1e21_V_per_m2": -0.74, "asymmetry": 0.55, "isotope": "25Mg", "quadrupole_coupling_size_MHz": 3.55, "highest_NQR_line_MHz": 1.01}, "Mg2": {"Vzz_1e21_V_per_m2": -0.93, "asymmetry": 0.64, "isotope": "25Mg", "quadrupole_coupling_size_MHz": 4.46, "highest_NQR_line_MHz": 1.25}, "Co": {"Vzz_1e21_V_per_m2": -4.49, "asymmetry": 0.4, "Vzz_axis": "along a", "isotope": "59Co", "quadrupole_coupling_size_MHz": 45.6, "highest_NQR_line_MHz": 9.62}, "Pd": {"Vzz_1e21_V_per_m2": 13.1, "asymmetry": 0.51, "isotope": "105Pd", "quadrupole_coupling_size_MHz": 210, "highest_NQR_line_MHz": 60.2}}}, "ground_state": {"method": "r²SCAN", "program": "our DFT code", "energy_above_hull_meV_per_atom": 58, "magnetic_order": "ferromagnetic"}, "notes_on_the_results": {"notes": ["By Löwdin's projections, Co's d orbitals hold 7.89 electrons, and dxy + dx²−y² − (dxz + dyz)/2 − dz² is −0.03, with z along the axis of Vzz. These counts move charge from anions to cations, so they compare only between sites with like neighbours, and to about 0.03 electron. A positive imbalance makes Vzz more positive, but uneven p orbitals, which aren't counted, often outweigh it.", "At La1, La2, Mg1, Mg2 and Pd, a coarser mesh of k-points may change the gradient by up to a quarter, or by 0.04 × 10²¹ V/m² where it is small."]}, "run_times": {"this_property": ["Our DFT code, r²SCAN single point with electric field gradients, 2 runs (8 atoms, spin-polarised): 1.7 min (1,024 k-points) and 2.8 min (2,160 k-points) on 16 vCPUs (AMD EPYC).", "Our DFT code, r²SCAN single point (8 atoms, 600 k-points, spin-polarised): 86 s on 16 vCPUs (AMD EPYC).", "Together these used 95 vCPU-minutes."]}}